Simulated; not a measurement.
{"formula": "Hf3Ni3PdAs4", "space_group": "Pm", "property": "orbital make-up of the electronic states", "method": {"name": "r²SCAN, with Löwdin's projections of the states", "program": "our DFT code", "known_error": "In our tests on 61 crystals, our DFT code and VASP agreed within 0.05 eV on a centre and 1 point on a share nine times in ten, but another choice of orbitals often changes a share by 10 to 60% of itself, and typically moves a centre by 0.1 eV, or by 0.3 for an early metal's d and 0.7 for a metal's p."}, "notes": ["Our DFT code projects the states on free atoms' orbitals, made orthogonal by Löwdin's method, and our own script averages over energy, so counts and shares are approximate.", "A shell's centre is the mean energy of the middle 80% of its filled states, over all its element's atoms, and its marks are the means around their 10% and 90% points. Its count includes its share of the bonds, so a formally empty shell has one too.", "Energies are from the Fermi level, and states are counted down to −12 eV, or −17 for Hf 5d, As 4s and As 4p. A shell may have gaps between its marks, so its centre is a mean and needn't be a level. Weight in a distant band can pull a mark far out, and the centre too.", "Densities of states are of both spins, and are converged to about 5%, except beside narrow peaks and in dips. Those at the Fermi level are averaged over about 0.1 eV, so beside a steep edge they take in its tail.", "The rest of the states lies in shells that aren't named, such as most elements' outer s, or in no orbital, as between the atoms. Most metals' empty p shells aren't projected on, so their neighbours' counts and shares take in part of that weight.", "These states are calculated without spin–orbit coupling, which would split Hf 5d."], "structure": {"cell": {"a": 6.403, "b": 3.806, "c": 7.391, "beta": 91.01}, "sites": [["Hf", "1a", 0, 0, 0], ["Hf", "1a", 0.4998, 0, 0.134], ["Hf", "1b", 0.5618, 0.5, 0.5035], ["Ni", "1a", 0.8818, 0, 0.375], ["Ni", "1b", 0.1751, 0.5, 0.2606], ["Ni", "1b", 0.6754, 0.5, 0.8799], ["Pd", "1a", 0.407, 0, 0.7524], ["As", "1a", 0.2567, 0, 0.4352], ["As", "1a", 0.8076, 0, 0.6883], ["As", "1b", 0.2801, 0.5, 0.9458], ["As", "1b", 0.7963, 0.5, 0.196]], "relaxed_in": "r²SCAN", "starting_structure": "a calculated one from the Open Quantum Materials Database"}, "values": {"filled_shells": {"Hf 5d": {"electrons_per_atom": 3.2, "centre_eV": -3.32, "lower_mark_eV": null, "upper_mark_eV": -0.8}, "Ni 3d": {"electrons_per_atom": 8.9, "centre_eV": -2.19, "lower_mark_eV": -3.9, "upper_mark_eV": -1.0}, "Pd 4d": {"electrons_per_atom": 9.2, "centre_eV": -3.96, "lower_mark_eV": -5.8, "upper_mark_eV": -1.9}, "As 4s": {"electrons_per_atom": 1.5, "centre_eV": -12.31, "lower_mark_eV": -13.3, "upper_mark_eV": -8.1}, "As 4p": {"electrons_per_atom": 3.8, "centre_eV": -4.48, "lower_mark_eV": -6.7, "upper_mark_eV": -1.5}}, "states_at_the_fermi_level_per_eV_per_atom": 0.096, "mean_states_per_eV_per_atom_in_ranges_from_the_fermi_level": {"−1.5 to 0 eV": 0.63, "−0.3 to 0 eV": 0.14, "0 to 0.3 eV": 0.31, "0 to 1.5 eV": 0.44}, "shares_at_the_fermi_level_percent": {"Hf 5d": 37, "Ni 3d": 32, "As 4p": 19, "Pd 4d": 5, "As 4s": 1, "the rest": 5}, "states_at_the_fermi_level_per_eV_per_atom_of_its_element": {"Hf 5d": 0.13, "Ni 3d": 0.11, "Pd 4d": 0.055, "As 4s": 0.004, "As 4p": 0.05}}, "ground_state": {"method": "r²SCAN", "program": "our DFT code", "energy_above_hull_meV_per_atom": 30, "magnetic_order": "none"}, "notes_on_the_results": {"notes": ["Part of Hf 5d lies far down, among the s bands, which pull its lower mark down to −8.8 eV, so that isn't given as a value.", "Within 1.5 eV of the Fermi level the density of states, per eV and atom and averaged over about 0.1 eV, is highest (0.95) at −0.70 eV. Within 1.5 eV of the Fermi level it is lowest (0.093) at −0.05 eV."]}, "run_times": {"this_property": ["Our DFT code, r²SCAN single point with density of states (11 atoms, 270 k-points, 1,530-point k-mesh for the density of states): 63 s on 16 vCPUs (AMD EPYC)."]}}